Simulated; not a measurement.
{"formula": "C7H5NO3S", "space_group": "P2_1/c", "property": "refractive index and optical absorption", "method": {"name": "r²SCAN+rVV10 by independent particles, moved to HSE06's gap, without excitons, local fields, phonons or spin–orbit coupling", "program": "dft", "known_error": "In our tests on three crystals of molecules or rare-gas atoms the refractive index was 6 to 9% too high, partly because their relaxed cells are denser than the measured ones."}, "notes": ["Local fields, which are strong in a molecule or a molecular ion, would lower the index most along its bonds, and can halve the birefringence, though they hardly changed a carbonate's.", "The onsets rest on HSE06's gap, which is too narrow in such crystals, and leave out excitons, which lower a real edge and so take back much of that error, or reverse it. In our two tests, that gap lay 0.3 and 0.4 eV above the measured edge of absorption.", "Coordinates of k are in the reciprocal axes of the conventional cell.", "The remaining notes are on the crystal's structure and ground state.", "In a crystal of molecules, the gap in r²SCAN+rVV10 was typically 35 to 45% narrower than by G₀W₀ in our tests."], "values": {"refractive_index_at_long_wavelengths": 1.78, "electronic_permittivity": 3.17, "refractive_index_at_589_nm": 1.83, "refractive_index_at_589_nm_by_polarisation": {"at 34° from a": 1.64, "along b": 1.87, "at 47° from c": 1.96}, "birefringence_at_long_wavelengths": 0.288, "birefringence_at_589_nm": 0.318, "abbe_number": 22, "onset_of_direct_absorption_at_1_per_μm_eV": 4.67, "onset_above_band_gap_eV": 0.06, "onset_of_direct_absorption_at_10_per_μm_eV": 4.74, "direct_absorption_at_589_nm_per_μm": 0, "efficiency_of_an_ideal_solar_cell_0.5_μm_thick_by_direct_absorption_percent": 0.0}, "structure": {"cell": {"a": 9.297, "b": 6.865, "c": 11.539, "beta": 102.57}, "sites": [["C", "4e", 0.0839, 0.2477, 0.4673], ["C", "4e", 0.1282, 0.5724, 0.8685], ["C", "4e", 0.1615, 0.0632, 0.4592], ["C", "4e", 0.2142, 0.7395, 0.877], ["C", "4e", 0.2781, 0.0321, 0.5554], ["C", "4e", 0.3293, 0.7296, 0.4752], ["C", "4e", 0.364, 0.6342, 0.0668], ["H", "4e", 0.037, 0.5485, 0.7936], ["H", "4e", 0.1098, 0.0213, 0.0903], ["H", "4e", 0.1916, 0.6525, 0.307], ["H", "4e", 0.3935, 0.5972, 0.4803], ["H", "4e", 0.4531, 0.6582, 0.1431], ["O", "4e", 0.0236, 0.6925, 0.6053], ["O", "4e", 0.2566, 0.1717, 0.7655], ["O", "4e", 0.4229, 0.1566, 0.1613], ["N", "4e", 0.1483, 0.1564, 0.0693], ["S", "4e", 0.2919, 0.229, 0.655]], "relaxed_in": "r²SCAN+rVV10", "starting_structure": "a measured one from the Crystallography Open Database"}, "ground_state": {"method": "r²SCAN+rVV10", "program": "dft", "energy_above_hull_meV_per_atom": 269, "magnetic_order": "none"}, "notes_on_the_results": {"notes": ["Every transition is moved up by 0.82 eV, which makes the least direct gap 4.67 eV, as in HSE06. The band gap in HSE06 is 4.61 eV, and without phonons nothing is absorbed between the two.", "The transition across r²SCAN+rVV10's least direct gap, at a point near k = (0.25, 0, 0), is weak: its Kane energy 2|p|²/m is 0.24 eV, as a mean over polarisations. The first transition at that point whose mean Kane energy is 1 eV or more lies 0.24 eV higher. But absorption is strong just above that gap, so the transition across the least direct gap doesn't describe the edge.", "Some polarisation reaches 1 per μm at 4.67 eV, and at 4.76 eV all of them do, a spread of 0.09 eV. The first polarisation lies at 31° from a and the last at 20° from c, 88° apart.", "Up to 12 eV, the mean ε₂, smoothed by 0.1 eV, has 5 peaks, of which the lowest in energy and the most prominent are 4.8 at 5.0 eV, 5.3 at 5.9 eV, 2.1 at 7.9 eV and 2.5 at 10.3 eV."]}, "run_times": {"this_property": ["HSE06 single point with band energies (68 atoms, 12 k-points, bands at 7 k-points): 45 s on 32 vCPUs (Intel Xeon).", "r²SCAN+rVV10 single point with independent-particle optics (68 atoms, 24 k-points, 294 bands, k·p interpolation between the k-points): 83 s on 16 vCPUs (Intel Xeon).", "r²SCAN+rVV10 single point with independent-particle optics (68 atoms, 24 k-points, 1 k-point for the optics, 105 empty bands): 52 s on 16 vCPUs (Intel Xeon).", "Together these used 60 vCPU-minutes."]}}